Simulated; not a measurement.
{"material": "amorphous Hf₀.₉Zn₀.₁O₁.₆₃N₀.₁₈ on GaN", "family": "amorphous insulators on GaN and silicon carbide", "design": {"channel": "GaN", "host": "Hf", "guest": "Zn", "share": 0.1, "nitrogen": 0.1}, "what": "one periodic stack of amorphous Hf₀.₉Zn₀.₁O₁.₆₃N₀.₁₈ and GaN(0001), with two interfaces", "formula": "Ga120Hf35Zn4H18N128O71", "method": "Quenched from the melt with the learned potential PET-MAD, and partly relaxed in r²SCAN with the channel's inner planes held. The barriers use this stack's line-up, HSE06 edges for the channel, and dielectric-dependent PBE0 edges for the vibrating glass. The channel is two mirrored halves, whose backs are capped with hydrogen and face each other across a gap.", "check_against_measurements": {"summary": "Barriers for holes were compared with 18 photoemission values from three groups, mostly of simple oxides on GaN. A change of insulator within one group's values was 0.63 eV off, against 1.03 eV for predicting no change, but among the metal oxides alone it was hardly better than predicting no change. Barriers for electrons failed the same check (1.6 eV off, no better than no change), and oxynitrides, the interface's own dipole and the other properties are unchecked.", "properties": {"barrier for holes": {"bar": "missed, with an error in a change of 0.63 eV, where 0.5 was allowed and predicting no change gives 1.03", "least_change_taken_as_resolved": "0.65 eV"}}, "failed": {"barrier for electrons": "an error in a change of 1.63 eV, against a bar of 0.50 and 1.60 for predicting no change"}}, "known_limit": "Against 12 measured cases on GaN and SiC, ten of this method's conduction edges were within about 0.8 eV, as often high as low. MgO's was about 3 eV too low, and that of an oxide of Al and Ti 1.5 eV too high. So a change in the barrier for electrons between insulators was no better than predicting none.", "caveats": ["By our own rule, a cell is partly crystallised if its cations' strongest Bragg peak is over half a perfect crystal's. Glassy ones have 0.15 to 0.4 of it, and some lie between.", "The hybrid's gaps of these glasses can miss those of real films by about 2 eV either way. Silica's is 9.9 eV against a measured 8.9 (Afanas'ev and Stesmans, 2000), and MgO's barriers on GaN are 2.3 eV for holes and 0.1 for electrons, against a measured 1.2 and 2.8 (Supardan and colleagues, 2019)."], "against_photoemission": "This very pair wasn't compared. In the check's HfO₂ on GaN, the barrier for holes is 0.31 eV above the median of 2 series of measurements (whose values span 1.3 eV). Nitrogen moves the valence edge, and this design may miss by another amount.", "quench_ps": 13.8, "partly_crystallised": false, "strongest_bragg_peak_of_the_cations": 0.231, "barriers_ev": {"electrons": 1.267, "holes": 0.693}, "r2scan_gap_at_one_k_point_ev": 1.857, "largest_force_left_ev_angstrom": 0.097, "structure_from_learned_potential": {"lattice_angstrom": [[9.567, 5.524, 0.0], [-9.567, 5.524, 0.0], [0.0, 0.0, 44.643]], "sites_fractional": [["Ga", 0.9936, 0.4925, 0.628], ["Ga", 0.1571, 0.8192, 0.6269], ["Ga", 0.9912, 0.9891, 0.6303], ["Ga", 0.159, 0.3278, 0.6247], ["Ga", 0.3295, 0.6604, 0.6288], ["Ga", 0.3198, 0.1533, 0.6288], ["Ga", 0.4894, 0.4865, 0.631], ["Ga", 0.6611, 0.828, 0.6297], ["Ga", 0.4945, 0.9942, 0.6283], ["Ga", 0.6608, 0.3275, 0.628], ["Ga", 0.8235, 0.66, 0.6313], ["Ga", 0.8262, 0.1579, 0.625], ["N", 0.1616, 0.6561, 0.6134], ["N", 0.3254, 0.9894, 0.6143], ["N", 0.1558, 0.1566, 0.6139], ["N", 0.3305, 0.4949, 0.6143], ["N", 0.4956, 0.8282, 0.6147], ["N", 0.4901, 0.3227, 0.6145], ["N", 0.656, 0.6575, 0.6161], ["N", 0.8286, 0.991, 0.6138], ["N", 0.6602, 0.1616, 0.6133], ["N", 0.8286, 0.4971, 0.6153], ["N", 0.9908, 0.8233, 0.6146], ["N", 0.9918, 0.3275, 0.6127], ["Ga", 0.1664, 0.6653, 0.57], ["Ga", 0.3327, 0.999, 0.5704], ["Ga", 0.1651, 0.1643, 0.5702], ["Ga", 0.3345, 0.5003, 0.5704], ["Ga", 0.4999, 0.8328, 0.5707], ["Ga", 0.4985, 0.3324, 0.5708], ["Ga", 0.6652, 0.6652, 0.5715], ["Ga", 0.8333, 0.9981, 0.5702], ["Ga", 0.6654, 0.1663, 0.5698], ["Ga", 0.8329, 0.5005, 0.5709], ["Ga", 0.9982, 0.8319, 0.5708], ["Ga", 0.999, 0.3333, 0.5693], ["N", 0.0, 0.5, 0.556], ["N", 0.1667, 0.8333, 0.556], ["N", 0.0, 0.0, 0.556], ["N", 0.1667, 0.3333, 0.556], ["N", 0.3333, 0.6667, 0.556], ["N", 0.3333, 0.1667, 0.556], ["N", 0.5, 0.5, 0.556], ["N", 0.6667, 0.8333, 0.556], ["N", 0.5, 0.0, 0.556], ["N", 0.6667, 0.3333, 0.556], ["N", 0.8333, 0.6667, 0.556], ["N", 0.8333, 0.1667, 0.556], ["Ga", 0.0, 0.5, 0.5121], ["Ga", 0.1667, 0.8333, 0.5121], ["Ga", 0.0, 0.0, 0.5121], ["Ga", 0.1667, 0.3333, 0.5121], ["Ga", 0.3333, 0.6667, 0.5121], ["Ga", 0.3333, 0.1667, 0.5121], ["Ga", 0.5, 0.5, 0.5121], ["Ga", 0.6667, 0.8333, 0.5121], ["Ga", 0.5, 0.0, 0.5121], ["Ga", 0.6667, 0.3333, 0.5121], ["Ga", 0.8333, 0.6667, 0.5121], ["Ga", 0.8333, 0.1667, 0.5121], ["N", 0.1667, 0.6667, 0.4978], ["N", 0.3333, 1.0, 0.4978], ["N", 0.1667, 0.1667, 0.4978], ["N", 0.3333, 0.5, 0.4978], ["N", 0.5, 0.8333, 0.4978], ["N", 0.5, 0.3333, 0.4978], ["N", 0.6667, 0.6667, 0.4978], ["N", 0.8333, 1.0, 0.4978], ["N", 0.6667, 0.1667, 0.4978], ["N", 0.8333, 0.5, 0.4978], ["N", 0.0, 0.8333, 0.4978], ["N", 1.0, 0.3333, 0.4978], ["Ga", 0.1667, 0.6667, 0.454], ["Ga", 0.3333, 1.0, 0.454], ["Ga", 0.1667, 0.1667, 0.454], ["Ga", 0.3333, 0.5, 0.454], ["Ga", 0.5, 0.8333, 0.454], ["Ga", 0.5, 0.3333, 0.454], ["Ga", 0.6667, 0.6667, 0.454], ["Ga", 0.8333, 1.0, 0.454], ["Ga", 0.6667, 0.1667, 0.454], ["Ga", 0.8333, 0.5, 0.454], ["Ga", 0.0, 0.8333, 0.454], ["Ga", 1.0, 0.3333, 0.454], ["N", 0.0, 0.5, 0.4396], ["N", 0.1667, 0.8333, 0.4396], ["N", 0.0, 0.0, 0.4396], ["N", 0.1667, 0.3333, 0.4396], ["N", 0.3333, 0.6667, 0.4396], ["N", 0.3333, 0.1667, 0.4396], ["N", 0.5, 0.5, 0.4396], ["N", 0.6667, 0.8333, 0.4396], ["N", 0.5, 0.0, 0.4396], ["N", 0.6667, 0.3333, 0.4396], ["N", 0.8333, 0.6667, 0.4396], ["N", 0.8333, 0.1667, 0.4396], ["Ga", 0.0, 0.5, 0.3958], ["Ga", 0.1667, 0.8333, 0.3958], ["Ga", 0.0, 0.0, 0.3958], ["Ga", 0.1667, 0.3333, 0.3958], ["Ga", 0.3333, 0.6667, 0.3958], ["Ga", 0.3333, 0.1667, 0.3958], ["Ga", 0.5, 0.5, 0.3958], ["Ga", 0.6667, 0.8333, 0.3958], ["Ga", 0.5, 0.0, 0.3958], ["Ga", 0.6667, 0.3333, 0.3958], ["Ga", 0.8333, 0.6667, 0.3958], ["Ga", 0.8333, 0.1667, 0.3958], ["N", 0.1667, 0.6667, 0.3814], ["N", 0.3333, 1.0, 0.3814], ["N", 0.1667, 0.1667, 0.3814], ["N", 0.3333, 0.5, 0.3814], ["N", 0.5, 0.8333, 0.3814], ["N", 0.5, 0.3333, 0.3814], ["N", 0.6667, 0.6667, 0.3814], ["N", 0.8333, 1.0, 0.3814], ["N", 0.6667, 0.1667, 0.3814], ["N", 0.8333, 0.5, 0.3814], ["N", 0.0, 0.8333, 0.3814], ["N", 1.0, 0.3333, 0.3814], ["H", 0.3333, 1.0, 0.3586], ["H", 0.1667, 0.1667, 0.3586], ["H", 0.3333, 0.5, 0.3586], ["H", 0.5, 0.8333, 0.3586], ["H", 0.6667, 0.6667, 0.3586], ["H", 0.6667, 0.1667, 0.3586], ["H", 0.8333, 0.5, 0.3586], ["H", 0.0, 0.8333, 0.3586], ["H", 1.0, 0.3333, 0.3586], ["Ga", 0.0139, 0.5053, 0.0009], ["Ga", 0.175, 0.8367, 0.0002], ["Ga", 0.0066, 0.0038, 0.9993], ["Ga", 0.1765, 0.3382, 0.9985], ["Ga", 0.3418, 0.6673, 0.0033], ["Ga", 0.3405, 0.1703, 0.0003], ["Ga", 0.5063, 0.5011, 0.0007], ["Ga", 0.6749, 0.836, 0.0001], ["Ga", 0.5084, 0.0001, 0.0012], ["Ga", 0.6741, 0.3368, 0.0019], ["Ga", 0.8419, 0.6699, 0.9997], ["Ga", 0.8436, 0.1702, 0.0001], ["N", 0.1754, 0.6726, 0.0152], ["N", 0.3414, 0.0042, 0.0142], ["N", 0.1729, 0.1686, 0.0136], ["N", 0.3404, 0.4984, 0.0156], ["N", 0.5094, 0.8359, 0.0153], ["N", 0.5059, 0.3341, 0.0149], ["N", 0.6736, 0.6679, 0.0139], ["N", 0.8404, 0.0031, 0.0144], ["N", 0.675, 0.1688, 0.0139], ["N", 0.8443, 0.5052, 0.0143], ["N", 0.0069, 0.8371, 0.0135], ["N", 0.0096, 0.3363, 0.0146], ["Ga", 0.1673, 0.6675, 0.0587], ["Ga", 0.3343, 0.0007, 0.0581], ["Ga", 0.1673, 0.1671, 0.0577], ["Ga", 0.3337, 0.4987, 0.0587], ["Ga", 0.5016, 0.8339, 0.0587], ["Ga", 0.5003, 0.3333, 0.0585], ["Ga", 0.6674, 0.6668, 0.058], ["Ga", 0.8343, 0.0005, 0.0581], ["Ga", 0.6681, 0.1669, 0.0581], ["Ga", 0.8353, 0.5013, 0.0582], ["Ga", 0.0008, 0.8341, 0.0578], ["Ga", 0.0015, 0.3337, 0.0581], ["N", 0.0, 0.5, 0.0725], ["N", 0.1667, 0.8333, 0.0725], ["N", 0.0, 0.0, 0.0725], ["N", 0.1667, 0.3333, 0.0725], ["N", 0.3333, 0.6667, 0.0725], ["N", 0.3333, 0.1667, 0.0725], ["N", 0.5, 0.5, 0.0725], ["N", 0.6667, 0.8333, 0.0725], ["N", 0.5, 0.0, 0.0725], ["N", 0.6667, 0.3333, 0.0725], ["N", 0.8333, 0.6667, 0.0725], ["N", 0.8333, 0.1667, 0.0725], ["Ga", 0.0, 0.5, 0.1164], ["Ga", 0.1667, 0.8333, 0.1164], ["Ga", 0.0, 0.0, 0.1164], ["Ga", 0.1667, 0.3333, 0.1164], ["Ga", 0.3333, 0.6667, 0.1164], ["Ga", 0.3333, 0.1667, 0.1164], ["Ga", 0.5, 0.5, 0.1164], ["Ga", 0.6667, 0.8333, 0.1164], ["Ga", 0.5, 0.0, 0.1164], ["Ga", 0.6667, 0.3333, 0.1164], ["Ga", 0.8333, 0.6667, 0.1164], ["Ga", 0.8333, 0.1667, 0.1164], ["N", 0.1667, 0.6667, 0.1307], ["N", 0.3333, 1.0, 0.1307], ["N", 0.1667, 0.1667, 0.1307], ["N", 0.3333, 0.5, 0.1307], ["N", 0.5, 0.8333, 0.1307], ["N", 0.5, 0.3333, 0.1307], ["N", 0.6667, 0.6667, 0.1307], ["N", 0.8333, 1.0, 0.1307], ["N", 0.6667, 0.1667, 0.1307], ["N", 0.8333, 0.5, 0.1307], ["N", 0.0, 0.8333, 0.1307], ["N", 1.0, 0.3333, 0.1307], ["Ga", 0.1667, 0.6667, 0.1745], ["Ga", 0.3333, 1.0, 0.1745], ["Ga", 0.1667, 0.1667, 0.1745], ["Ga", 0.3333, 0.5, 0.1745], ["Ga", 0.5, 0.8333, 0.1745], ["Ga", 0.5, 0.3333, 0.1745], ["Ga", 0.6667, 0.6667, 0.1745], ["Ga", 0.8333, 1.0, 0.1745], ["Ga", 0.6667, 0.1667, 0.1745], ["Ga", 0.8333, 0.5, 0.1745], ["Ga", 0.0, 0.8333, 0.1745], ["Ga", 1.0, 0.3333, 0.1745], ["N", 0.0, 0.5, 0.1889], ["N", 0.1667, 0.8333, 0.1889], ["N", 0.0, 0.0, 0.1889], ["N", 0.1667, 0.3333, 0.1889], ["N", 0.3333, 0.6667, 0.1889], ["N", 0.3333, 0.1667, 0.1889], ["N", 0.5, 0.5, 0.1889], ["N", 0.6667, 0.8333, 0.1889], ["N", 0.5, 0.0, 0.1889], ["N", 0.6667, 0.3333, 0.1889], ["N", 0.8333, 0.6667, 0.1889], ["N", 0.8333, 0.1667, 0.1889], ["Ga", 0.0, 0.5, 0.2327], ["Ga", 0.1667, 0.8333, 0.2327], ["Ga", 0.0, 0.0, 0.2327], ["Ga", 0.1667, 0.3333, 0.2327], ["Ga", 0.3333, 0.6667, 0.2327], ["Ga", 0.3333, 0.1667, 0.2327], ["Ga", 0.5, 0.5, 0.2327], ["Ga", 0.6667, 0.8333, 0.2327], ["Ga", 0.5, 0.0, 0.2327], ["Ga", 0.6667, 0.3333, 0.2327], ["Ga", 0.8333, 0.6667, 0.2327], ["Ga", 0.8333, 0.1667, 0.2327], ["N", 0.1667, 0.6667, 0.247], ["N", 0.3333, 1.0, 0.247], ["N", 0.1667, 0.1667, 0.247], ["N", 0.3333, 0.5, 0.247], ["N", 0.5, 0.8333, 0.247], ["N", 0.5, 0.3333, 0.247], ["N", 0.6667, 0.6667, 0.247], ["N", 0.8333, 1.0, 0.247], ["N", 0.6667, 0.1667, 0.247], ["N", 0.8333, 0.5, 0.247], ["N", 0.0, 0.8333, 0.247], ["N", 1.0, 0.3333, 0.247], ["H", 0.3333, 1.0, 0.2699], ["H", 0.1667, 0.1667, 0.2699], ["H", 0.3333, 0.5, 0.2699], ["H", 0.5, 0.8333, 0.2699], ["H", 0.6667, 0.6667, 0.2699], ["H", 0.6667, 0.1667, 0.2699], ["H", 0.8333, 0.5, 0.2699], ["H", 0.0, 0.8333, 0.2699], ["H", 1.0, 0.3333, 0.2699], ["O", 0.9795, 0.8331, 0.9027], ["O", 0.0584, 0.3591, 0.9053], ["O", 0.7088, 0.8531, 0.8428], ["Hf", 0.1222, 0.3159, 0.754], ["Hf", 0.6854, 0.5046, 0.9335], ["Hf", 0.4167, 0.0636, 0.824], ["O", 0.0967, 0.5231, 0.8411], ["O", 0.1029, 0.3083, 0.8266], ["Hf", 0.5496, 0.448, 0.824], ["O", 0.0006, 0.4756, 0.6703], ["O", 0.3085, 0.7071, 0.7996], ["O", 0.8427, 0.1465, 0.8346], ["Hf", 0.4791, 0.5694, 0.7572], ["Hf", 0.7607, 0.4585, 0.7728], ["N", 0.9196, 0.8797, 0.7926], ["O", 0.5594, 0.9947, 0.8472], ["O", 0.6514, 0.3293, 0.6691], ["Hf", 0.8298, 0.7614, 0.8287], ["O", 0.8172, 0.3784, 0.8483], ["N", 0.5359, 0.4109, 0.7775], ["O", 0.527, 0.6497, 0.8003], ["O", 0.3506, 0.1722, 0.9567], ["O", 0.1266, 0.7756, 0.668], ["N", 0.3729, 0.4254, 0.8454], ["Hf", 0.7541, 0.0271, 0.8719], ["O", 0.7275, 0.9691, 0.7896], ["O", 0.7809, 0.2081, 0.8907], ["Hf", 0.0193, 0.1864, 0.9324], ["Hf", 0.0801, 0.9372, 0.7631], ["Hf", 0.9203, 0.3415, 0.8153], ["O", 0.46, 0.4397, 0.6731], ["O", 0.9766, 0.9438, 0.6715], ["O", 0.2359, 0.8112, 0.7199], ["Zn", 0.5137, 0.8191, 0.9413], ["N", 0.1946, 0.3407, 0.9559], ["O", 0.499, 0.0774, 0.8988], ["Hf", 0.121, 0.9192, 0.8664], ["Hf", 0.5498, 0.8409, 0.8143], ["Hf", 0.3869, 0.2362, 0.7552], ["N", 0.9734, 0.8417, 0.726], ["O", 0.6969, 0.3603, 0.9609], ["O", 0.9917, 0.0107, 0.9573], ["Hf", 0.1944, 0.2253, 0.857], ["O", 0.6768, 0.6673, 0.9119], ["Hf", 0.1674, 0.6374, 0.6939], ["O", 0.7258, 0.2669, 0.7855], ["O", 0.1673, 0.8203, 0.7771], ["O", 0.3415, 0.0974, 0.7877], ["O", 0.1924, 0.8578, 0.9588], ["O", 0.5305, 0.351, 0.9063], ["N", 0.2873, 0.1235, 0.6712], ["O", 0.5502, 0.2712, 0.84], ["O", 0.2332, 0.0711, 0.73], ["Hf", 0.1325, 0.9292, 0.6949], ["Zn", 0.4738, 0.1549, 0.6842], ["O", 0.4982, 0.9822, 0.9595], ["O", 0.8749, 0.0191, 0.9056], ["Hf", 0.3978, 0.8696, 0.8785], ["O", 0.4134, 0.7031, 0.8518], ["O", 0.5373, 0.9955, 0.7334], ["O", 0.2905, 0.1148, 0.8522], ["O", 0.1905, 0.2064, 0.9023], ["Zn", 0.8558, 0.3535, 0.946], ["Hf", 0.6368, 0.2697, 0.8812], ["O", 0.7892, 0.4887, 0.7303], ["Hf", 0.9625, 0.4402, 0.8818], ["Zn", 0.0697, 0.7501, 0.9261], ["Hf", 0.9731, 0.2999, 0.6936], ["Hf", 0.6539, 0.47, 0.6986], ["O", 0.3537, 0.6535, 0.9633], ["O", 0.2747, 0.46, 0.7802], ["O", 0.3169, 0.6567, 0.67], ["O", 0.5094, 0.2743, 0.7201], ["O", 0.0845, 0.6083, 0.9046], ["Hf", 0.1272, 0.7045, 0.8143], ["Hf", 0.2118, 0.549, 0.9313], ["O", 0.4961, 0.9721, 0.7901], ["O", 0.039, 0.5087, 0.9595], ["O", 0.6848, 0.8415, 0.9588], ["O", 0.8011, 0.4412, 0.9062], ["Hf", 0.2749, 0.2853, 0.6909], ["O", 0.7787, 0.6429, 0.6729], ["O", 0.6548, 0.5991, 0.8551], ["O", 0.3439, 0.7459, 0.914], ["O", 0.5899, 0.855, 0.8944], ["O", 0.9368, 0.231, 0.777], ["O", 0.1027, 0.4615, 0.7237], ["O", 0.675, 0.8539, 0.6712], ["O", 0.1467, 0.3231, 0.6662], ["Hf", 0.3628, 0.0152, 0.9372], ["O", 0.9932, 0.7404, 0.8425], ["O", 0.1217, 0.1464, 0.7756], ["O", 0.0752, 0.2106, 0.7153], ["O", 0.518, 0.4745, 0.9591], ["O", 0.6318, 0.6255, 0.7248], ["Hf", 0.3526, 0.3417, 0.9311], ["O", 0.7998, 0.1976, 0.7213], ["Hf", 0.948, 0.0696, 0.8066], ["Hf", 0.7995, 0.8114, 0.7034], ["Hf", 0.7065, 0.0981, 0.7616], ["O", 0.5102, 0.0109, 0.67], ["O", 0.8246, 0.1504, 0.6666], ["Hf", 0.3588, 0.8369, 0.7556], ["O", 0.751, 0.9383, 0.7257], ["O", 0.962, 0.5202, 0.7912], ["O", 0.2456, 0.9138, 0.9007], ["O", 0.8724, 0.1953, 0.9583], ["O", 0.8434, 0.6798, 0.9569], ["O", 0.3719, 0.5137, 0.9083], ["O", 0.4165, 0.7028, 0.7445], ["Hf", 0.2803, 0.5188, 0.8229], ["Hf", 0.5289, 0.6454, 0.8799], ["N", 0.0191, 0.0245, 0.8472], ["Hf", 0.8385, 0.8464, 0.9305], ["Hf", 0.6668, 0.0104, 0.695], ["O", 0.3315, 0.3733, 0.7342], ["O", 0.7586, 0.5805, 0.8064], ["N", 0.2694, 0.8711, 0.8429]]}, "structure_after_r2scan": {"lattice_angstrom": [[9.567, 5.524, 0.0], [-9.567, 5.524, 0.0], [0.0, 0.0, 44.643]], "sites_fractional": [["Ga", 0.9944, 0.4953, 0.6279], ["Ga", 0.1565, 0.8211, 0.6268], ["Ga", 0.9913, 0.9906, 0.6299], ["Ga", 0.1586, 0.3283, 0.6252], ["Ga", 0.329, 0.662, 0.6289], ["Ga", 0.3204, 0.1551, 0.6288], ["Ga", 0.4879, 0.487, 0.6312], ["Ga", 0.6608, 0.83, 0.6296], ["Ga", 0.4942, 0.9956, 0.6284], ["Ga", 0.6606, 0.3289, 0.6282], ["Ga", 0.823, 0.6614, 0.631], ["Ga", 0.8264, 0.1595, 0.6253], ["N", 0.1619, 0.6585, 0.6133], ["N", 0.3253, 0.9905, 0.6142], ["N", 0.1559, 0.1581, 0.6137], ["N", 0.3294, 0.4959, 0.6144], ["N", 0.4952, 0.8295, 0.6147], ["N", 0.4904, 0.3245, 0.6144], ["N", 0.6549, 0.6586, 0.616], ["N", 0.8285, 0.9928, 0.6137], ["N", 0.6604, 0.163, 0.6134], ["N", 0.8283, 0.4983, 0.6152], ["N", 0.9901, 0.8244, 0.6143], ["N", 0.9921, 0.3292, 0.6128], ["Ga", 0.1665, 0.6657, 0.57], ["Ga", 0.3327, 0.9991, 0.5705], ["Ga", 0.1651, 0.1647, 0.5703], ["Ga", 0.3343, 0.5004, 0.5706], ["Ga", 0.4998, 0.833, 0.5708], ["Ga", 0.4985, 0.3326, 0.5709], ["Ga", 0.6648, 0.6654, 0.5716], ["Ga", 0.8333, 0.9985, 0.5703], ["Ga", 0.6654, 0.1665, 0.57], ["Ga", 0.8328, 0.5006, 0.571], ["Ga", 0.998, 0.832, 0.5707], ["Ga", 0.9991, 0.3334, 0.5695], ["N", 0.0, 0.5, 0.556], ["N", 0.1667, 0.8333, 0.556], ["N", 0.0, 0.0, 0.556], ["N", 0.1667, 0.3333, 0.556], ["N", 0.3333, 0.6667, 0.556], ["N", 0.3333, 0.1667, 0.556], ["N", 0.5, 0.5, 0.556], ["N", 0.6667, 0.8333, 0.556], ["N", 0.5, 0.0, 0.556], ["N", 0.6667, 0.3333, 0.556], ["N", 0.8333, 0.6667, 0.556], ["N", 0.8333, 0.1667, 0.556], ["Ga", 0.0, 0.5, 0.5121], ["Ga", 0.1667, 0.8333, 0.5121], ["Ga", 0.0, 0.0, 0.5121], ["Ga", 0.1667, 0.3333, 0.5121], ["Ga", 0.3333, 0.6667, 0.5121], ["Ga", 0.3333, 0.1667, 0.5121], ["Ga", 0.5, 0.5, 0.5121], ["Ga", 0.6667, 0.8333, 0.5121], ["Ga", 0.5, 0.0, 0.5121], ["Ga", 0.6667, 0.3333, 0.5121], ["Ga", 0.8333, 0.6667, 0.5121], ["Ga", 0.8333, 0.1667, 0.5121], ["N", 0.1667, 0.6667, 0.4978], ["N", 0.3333, 1.0, 0.4978], ["N", 0.1667, 0.1667, 0.4978], ["N", 0.3333, 0.5, 0.4978], ["N", 0.5, 0.8333, 0.4978], ["N", 0.5, 0.3333, 0.4978], ["N", 0.6667, 0.6667, 0.4978], ["N", 0.8333, 1.0, 0.4978], ["N", 0.6667, 0.1667, 0.4978], ["N", 0.8333, 0.5, 0.4978], ["N", 0.0, 0.8333, 0.4978], ["N", 1.0, 0.3333, 0.4978], ["Ga", 0.1667, 0.6667, 0.454], ["Ga", 0.3333, 1.0, 0.454], ["Ga", 0.1667, 0.1667, 0.454], ["Ga", 0.3333, 0.5, 0.454], ["Ga", 0.5, 0.8333, 0.454], ["Ga", 0.5, 0.3333, 0.454], ["Ga", 0.6667, 0.6667, 0.454], ["Ga", 0.8333, 1.0, 0.454], ["Ga", 0.6667, 0.1667, 0.454], ["Ga", 0.8333, 0.5, 0.454], ["Ga", 0.0, 0.8333, 0.454], ["Ga", 1.0, 0.3333, 0.454], ["N", 0.0, 0.5, 0.4396], ["N", 0.1667, 0.8333, 0.4396], ["N", 0.0, 0.0, 0.4396], ["N", 0.1667, 0.3333, 0.4396], ["N", 0.3333, 0.6667, 0.4396], ["N", 0.3333, 0.1667, 0.4396], ["N", 0.5, 0.5, 0.4396], ["N", 0.6667, 0.8333, 0.4396], ["N", 0.5, 0.0, 0.4396], ["N", 0.6667, 0.3333, 0.4396], ["N", 0.8333, 0.6667, 0.4396], ["N", 0.8333, 0.1667, 0.4396], ["Ga", 0.0, 0.5, 0.3958], ["Ga", 0.1667, 0.8333, 0.3958], ["Ga", 0.0, 0.0, 0.3958], ["Ga", 0.1667, 0.3333, 0.3958], ["Ga", 0.3333, 0.6667, 0.3958], ["Ga", 0.3333, 0.1667, 0.3958], ["Ga", 0.5, 0.5, 0.3958], ["Ga", 0.6667, 0.8333, 0.3958], ["Ga", 0.5, 0.0, 0.3958], ["Ga", 0.6667, 0.3333, 0.3958], ["Ga", 0.8333, 0.6667, 0.3958], ["Ga", 0.8333, 0.1667, 0.3958], ["N", 0.1667, 0.6667, 0.3814], ["N", 0.3333, 1.0, 0.3814], ["N", 0.1667, 0.1667, 0.3814], ["N", 0.3333, 0.5, 0.3814], ["N", 0.5, 0.8333, 0.3814], ["N", 0.5, 0.3333, 0.3814], ["N", 0.6667, 0.6667, 0.3814], ["N", 0.8333, 1.0, 0.3814], ["N", 0.6667, 0.1667, 0.3814], ["N", 0.8333, 0.5, 0.3814], ["N", 0.0, 0.8333, 0.3814], ["N", 1.0, 0.3333, 0.3814], ["H", 0.3333, 1.0, 0.3586], ["H", 0.1667, 0.1667, 0.3586], ["H", 0.3333, 0.5, 0.3586], ["H", 0.5, 0.8333, 0.3586], ["H", 0.6667, 0.6667, 0.3586], ["H", 0.6667, 0.1667, 0.3586], ["H", 0.8333, 0.5, 0.3586], ["H", 0.0, 0.8333, 0.3586], ["H", 1.0, 0.3333, 0.3586], ["Ga", 0.013, 0.5087, 0.0003], ["Ga", 0.1741, 0.8405, 0.9997], ["Ga", 0.0059, 0.0084, 0.9988], ["Ga", 0.1758, 0.3427, 0.9983], ["Ga", 0.3411, 0.6715, 0.0029], ["Ga", 0.3397, 0.1744, 0.0001], ["Ga", 0.5061, 0.5052, 0.0007], ["Ga", 0.6738, 0.8402, 1.0], ["Ga", 0.5074, 0.0043, 0.0009], ["Ga", 0.6735, 0.3414, 0.0013], ["Ga", 0.8419, 0.6747, 0.9992], ["Ga", 0.843, 0.1749, 0.9997], ["N", 0.1746, 0.6761, 0.015], ["N", 0.3406, 0.0079, 0.0141], ["N", 0.1725, 0.1726, 0.0134], ["N", 0.3407, 0.5033, 0.0154], ["N", 0.5087, 0.84, 0.0153], ["N", 0.5054, 0.3378, 0.0149], ["N", 0.6738, 0.6722, 0.0138], ["N", 0.8401, 0.0074, 0.0142], ["N", 0.6745, 0.1732, 0.0137], ["N", 0.844, 0.5095, 0.0141], ["N", 0.0066, 0.8415, 0.0133], ["N", 0.009, 0.3403, 0.0146], ["Ga", 0.1671, 0.6678, 0.0584], ["Ga", 0.3341, 0.0011, 0.058], ["Ga", 0.1671, 0.1676, 0.0575], ["Ga", 0.3337, 0.4993, 0.0585], ["Ga", 0.5016, 0.8344, 0.0586], ["Ga", 0.5003, 0.3336, 0.0584], ["Ga", 0.6676, 0.6673, 0.0578], ["Ga", 0.8343, 0.0012, 0.0578], ["Ga", 0.6681, 0.1674, 0.0579], ["Ga", 0.8354, 0.5019, 0.0579], ["Ga", 0.0007, 0.8346, 0.0575], ["Ga", 0.0016, 0.3342, 0.0579], ["N", 0.0, 0.5, 0.0725], ["N", 0.1667, 0.8333, 0.0725], ["N", 0.0, 0.0, 0.0725], ["N", 0.1667, 0.3333, 0.0725], ["N", 0.3333, 0.6667, 0.0725], ["N", 0.3333, 0.1667, 0.0725], ["N", 0.5, 0.5, 0.0725], ["N", 0.6667, 0.8333, 0.0725], ["N", 0.5, 0.0, 0.0725], ["N", 0.6667, 0.3333, 0.0725], ["N", 0.8333, 0.6667, 0.0725], ["N", 0.8333, 0.1667, 0.0725], ["Ga", 0.0, 0.5, 0.1164], ["Ga", 0.1667, 0.8333, 0.1164], ["Ga", 0.0, 0.0, 0.1164], ["Ga", 0.1667, 0.3333, 0.1164], ["Ga", 0.3333, 0.6667, 0.1164], ["Ga", 0.3333, 0.1667, 0.1164], ["Ga", 0.5, 0.5, 0.1164], ["Ga", 0.6667, 0.8333, 0.1164], ["Ga", 0.5, 0.0, 0.1164], ["Ga", 0.6667, 0.3333, 0.1164], ["Ga", 0.8333, 0.6667, 0.1164], ["Ga", 0.8333, 0.1667, 0.1164], ["N", 0.1667, 0.6667, 0.1307], ["N", 0.3333, 1.0, 0.1307], ["N", 0.1667, 0.1667, 0.1307], ["N", 0.3333, 0.5, 0.1307], ["N", 0.5, 0.8333, 0.1307], ["N", 0.5, 0.3333, 0.1307], ["N", 0.6667, 0.6667, 0.1307], ["N", 0.8333, 1.0, 0.1307], ["N", 0.6667, 0.1667, 0.1307], ["N", 0.8333, 0.5, 0.1307], ["N", 0.0, 0.8333, 0.1307], ["N", 1.0, 0.3333, 0.1307], ["Ga", 0.1667, 0.6667, 0.1745], ["Ga", 0.3333, 1.0, 0.1745], ["Ga", 0.1667, 0.1667, 0.1745], ["Ga", 0.3333, 0.5, 0.1745], ["Ga", 0.5, 0.8333, 0.1745], ["Ga", 0.5, 0.3333, 0.1745], ["Ga", 0.6667, 0.6667, 0.1745], ["Ga", 0.8333, 1.0, 0.1745], ["Ga", 0.6667, 0.1667, 0.1745], ["Ga", 0.8333, 0.5, 0.1745], ["Ga", 0.0, 0.8333, 0.1745], ["Ga", 1.0, 0.3333, 0.1745], ["N", 0.0, 0.5, 0.1889], ["N", 0.1667, 0.8333, 0.1889], ["N", 0.0, 0.0, 0.1889], ["N", 0.1667, 0.3333, 0.1889], ["N", 0.3333, 0.6667, 0.1889], ["N", 0.3333, 0.1667, 0.1889], ["N", 0.5, 0.5, 0.1889], ["N", 0.6667, 0.8333, 0.1889], ["N", 0.5, 0.0, 0.1889], ["N", 0.6667, 0.3333, 0.1889], ["N", 0.8333, 0.6667, 0.1889], ["N", 0.8333, 0.1667, 0.1889], ["Ga", 0.0, 0.5, 0.2327], ["Ga", 0.1667, 0.8333, 0.2327], ["Ga", 0.0, 0.0, 0.2327], ["Ga", 0.1667, 0.3333, 0.2327], ["Ga", 0.3333, 0.6667, 0.2327], ["Ga", 0.3333, 0.1667, 0.2327], ["Ga", 0.5, 0.5, 0.2327], ["Ga", 0.6667, 0.8333, 0.2327], ["Ga", 0.5, 0.0, 0.2327], ["Ga", 0.6667, 0.3333, 0.2327], ["Ga", 0.8333, 0.6667, 0.2327], ["Ga", 0.8333, 0.1667, 0.2327], ["N", 0.1667, 0.6667, 0.247], ["N", 0.3333, 1.0, 0.247], ["N", 0.1667, 0.1667, 0.247], ["N", 0.3333, 0.5, 0.247], ["N", 0.5, 0.8333, 0.247], ["N", 0.5, 0.3333, 0.247], ["N", 0.6667, 0.6667, 0.247], ["N", 0.8333, 1.0, 0.247], ["N", 0.6667, 0.1667, 0.247], ["N", 0.8333, 0.5, 0.247], ["N", 0.0, 0.8333, 0.247], ["N", 1.0, 0.3333, 0.247], ["H", 0.3333, 1.0, 0.2699], ["H", 0.1667, 0.1667, 0.2699], ["H", 0.3333, 0.5, 0.2699], ["H", 0.5, 0.8333, 0.2699], ["H", 0.6667, 0.6667, 0.2699], ["H", 0.6667, 0.1667, 0.2699], ["H", 0.8333, 0.5, 0.2699], ["H", 0.0, 0.8333, 0.2699], ["H", 1.0, 0.3333, 0.2699], ["O", 0.9765, 0.8477, 0.9019], ["O", 0.0593, 0.3709, 0.9042], ["O", 0.7165, 0.8845, 0.8405], ["Hf", 0.1226, 0.3381, 0.7542], ["Hf", 0.6849, 0.5183, 0.9334], ["Hf", 0.4184, 0.0867, 0.8233], ["O", 0.0959, 0.5444, 0.8404], ["O", 0.1063, 0.3309, 0.8262], ["Hf", 0.5509, 0.4722, 0.8241], ["O", 0.0065, 0.4861, 0.6698], ["O", 0.3068, 0.7283, 0.7987], ["O", 0.8442, 0.1726, 0.8343], ["Hf", 0.4784, 0.5891, 0.7562], ["Hf", 0.7605, 0.4828, 0.7724], ["N", 0.9224, 0.9046, 0.7924], ["O", 0.5609, 0.0177, 0.8469], ["O", 0.6503, 0.3346, 0.6693], ["Hf", 0.8318, 0.7855, 0.8284], ["O", 0.8162, 0.3987, 0.8484], ["N", 0.5353, 0.4315, 0.7775], ["O", 0.5269, 0.6731, 0.7991], ["O", 0.3497, 0.1811, 0.9567], ["O", 0.1245, 0.7809, 0.6677], ["N", 0.3762, 0.4526, 0.8462], ["Hf", 0.7585, 0.047, 0.8712], ["O", 0.7296, 0.9944, 0.7884], ["O", 0.7817, 0.2265, 0.8908], ["Hf", 0.0183, 0.1982, 0.9321], ["Hf", 0.0813, 0.9605, 0.7629], ["Hf", 0.9195, 0.3656, 0.8149], ["O", 0.4547, 0.4394, 0.673], ["O", 0.9775, 0.9484, 0.671], ["O", 0.2388, 0.8302, 0.719], ["Zn", 0.5144, 0.8329, 0.9404], ["N", 0.1934, 0.3505, 0.9559], ["O", 0.4972, 0.0941, 0.8987], ["Hf", 0.1228, 0.9415, 0.8661], ["Hf", 0.5534, 0.8647, 0.8136], ["Hf", 0.3855, 0.2561, 0.7556], ["N", 0.9763, 0.8549, 0.7262], ["O", 0.6947, 0.3706, 0.9606], ["O", 0.9904, 0.0209, 0.9571], ["Hf", 0.1933, 0.2479, 0.8573], ["O", 0.6724, 0.6787, 0.9119], ["Hf", 0.1702, 0.6498, 0.6941], ["O", 0.7248, 0.2919, 0.7854], ["O", 0.1658, 0.8398, 0.7762], ["O", 0.3372, 0.1099, 0.7863], ["O", 0.1911, 0.8666, 0.9585], ["O", 0.5304, 0.3681, 0.9058], ["N", 0.2891, 0.1273, 0.6708], ["O", 0.5497, 0.2936, 0.84], ["O", 0.2274, 0.0992, 0.728], ["Hf", 0.134, 0.937, 0.6949], ["Zn", 0.4749, 0.1597, 0.685], ["O", 0.4966, 0.9922, 0.9593], ["O", 0.8718, 0.0325, 0.9058], ["Hf", 0.3984, 0.888, 0.8775], ["O", 0.4158, 0.7257, 0.8508], ["O", 0.5395, 0.0121, 0.7331], ["O", 0.2878, 0.1377, 0.8502], ["O", 0.1907, 0.2169, 0.9026], ["Zn", 0.8515, 0.3617, 0.9446], ["Hf", 0.6362, 0.2864, 0.8809], ["O", 0.7858, 0.5013, 0.7298], ["Hf", 0.9623, 0.4548, 0.8815], ["Zn", 0.067, 0.7646, 0.9253], ["Hf", 0.9742, 0.3099, 0.6933], ["Hf", 0.6491, 0.4773, 0.698], ["O", 0.3512, 0.6663, 0.9629], ["O", 0.2774, 0.4816, 0.7799], ["O", 0.3161, 0.663, 0.67], ["O", 0.504, 0.2835, 0.7204], ["O", 0.0848, 0.6225, 0.9043], ["Hf", 0.127, 0.7266, 0.8135], ["Hf", 0.2114, 0.5626, 0.9308], ["O", 0.4975, 0.9944, 0.7896], ["O", 0.0363, 0.5153, 0.959], ["O", 0.6824, 0.8512, 0.9588], ["O", 0.8012, 0.4567, 0.9062], ["Hf", 0.2703, 0.2832, 0.6924], ["O", 0.7773, 0.6469, 0.6722], ["O", 0.6552, 0.6274, 0.8547], ["O", 0.3457, 0.7597, 0.9128], ["O", 0.5917, 0.8723, 0.8931], ["O", 0.9371, 0.2558, 0.777], ["O", 0.1007, 0.4757, 0.7236], ["O", 0.6764, 0.8619, 0.6706], ["O", 0.1451, 0.3222, 0.6664], ["Hf", 0.3615, 0.0252, 0.9369], ["O", 0.9968, 0.7656, 0.8418], ["O", 0.1235, 0.1698, 0.7761], ["O", 0.0734, 0.2249, 0.7165], ["O", 0.5167, 0.4842, 0.9593], ["O", 0.6289, 0.6358, 0.7235], ["Hf", 0.3516, 0.3527, 0.931], ["O", 0.8006, 0.2084, 0.721], ["Hf", 0.9498, 0.0939, 0.8065], ["Hf", 0.8002, 0.819, 0.703], ["Hf", 0.706, 0.1237, 0.7617], ["O", 0.5119, 0.0156, 0.6698], ["O", 0.827, 0.1581, 0.6667], ["Hf", 0.3586, 0.8561, 0.7554], ["O", 0.7516, 0.944, 0.7249], ["O", 0.9602, 0.5451, 0.7909], ["O", 0.2434, 0.9286, 0.9003], ["O", 0.8711, 0.2054, 0.9582], ["O", 0.8438, 0.6917, 0.9565], ["O", 0.3676, 0.524, 0.9087], ["O", 0.411, 0.7191, 0.7431], ["Hf", 0.2814, 0.542, 0.8223], ["Hf", 0.5215, 0.6577, 0.88], ["N", 0.0156, 0.0485, 0.8484], ["Hf", 0.8359, 0.8594, 0.9299], ["Hf", 0.6689, 0.0185, 0.6953], ["O", 0.3319, 0.3933, 0.734], ["O", 0.7574, 0.6055, 0.8061], ["N", 0.2723, 0.8959, 0.842]]}, "definitions": "The barrier for holes is the channel's valence edge less the insulator's, and that for electrons is the insulator's conduction edge less the channel's. By our own rule, the glass's valence edge passes over one filled level for every 20 anions, which in oxides usually puts it 0.2 to 0.7 eV under the highest, and with nitrogen can put it further. Its conduction edge passes over up to as many empty levels that are spread over fewer than ten atoms.", "run_times": ["r²SCAN and HSE06 on the channel's crystal (4 atoms): 11 s on 16 vCPUs (Intel Xeon).", "melt, quench and vibrations of the glass with PET-MAD, 6 runs (104 atoms): 1,838 to 2,711 s each on 4 vCPUs (AMD EPYC).", "r²SCAN relaxation of the glass in the DFT code, 6 runs (104 atoms): 226 to 675 s each on 16 vCPUs (AMD EPYC, Intel Xeon).", "levels of the glass in the DFT code, once with HSE06 and twice with dielectric-dependent PBE0, 6 runs (104 atoms): 447 to 1,180 s each on 16 vCPUs (AMD EPYC, Intel Xeon).", "melt and quench of the insulator on the channel with PET-MAD, 10 runs (286 atoms): 739 to 1,872 s each on 16 vCPUs (AMD EPYC, Intel Xeon).", "r²SCAN relaxation of the stack in the DFT code, 10 runs (376 atoms): 419 to 1,129 s each on 16 vCPUs (AMD EPYC, Intel Xeon)."]}